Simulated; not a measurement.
{"formula": "Cd2(SeO3)F2", "space_group": "Pnma", "property": "electric field gradients and quadrupole couplings", "method": {"name": "r²SCAN", "program": "dft", "known_error": "In our tests on 74 crystals, 83 quadrupole couplings of various elements lay typically 10% from the measured ones, and within 25% four times in five, though small ones can be far off."}, "notes": ["The gradients are for atoms at rest. Vzz is the tensor's principal value of largest size. A coupling is the size of eQVzz/h, for the isotope's tabulated quadrupole moment Q (Stone, IAEA, INDC(NDS)-0833, 2021). A site's number counts its element's sites in the structure's order.", "The remaining notes are on the crystal's structure and ground state.", "The gap in r²SCAN is typically 20 to 30% too narrow, by our tests."], "values": {"sites": {"Cd": {"Vzz_1e21_V_per_m2": 2.57, "asymmetry": 0.63}, "Se": {"Vzz_1e21_V_per_m2": -35.5, "asymmetry": 0.04}, "O1": {"Vzz_1e21_V_per_m2": 13.4, "asymmetry": 0.62, "Vzz_axis": "towards a neighbouring Se", "isotope": "17O", "quadrupole_coupling_size_MHz": 8.33, "highest_NQR_line_MHz": 2.35}, "O2": {"Vzz_1e21_V_per_m2": 13.8, "asymmetry": 0.3, "Vzz_axis": "towards a neighbouring Se", "isotope": "17O", "quadrupole_coupling_size_MHz": 8.54, "highest_NQR_line_MHz": 2.52}, "F": {"Vzz_1e21_V_per_m2": -5.75, "asymmetry": 0.41}}}, "structure": {"cell": {"a": 7.857, "b": 10.605, "c": 5.765}, "sites": [["Cd", "8d", 0.0958, 0.0687, 0.2492], ["Se", "4c", 0.3243, 0.25, 0.8563], ["O", "4c", 0.1798, 0.25, 0.0823], ["O", "8d", 0.0499, 0.6256, 0.4288], ["F", "8d", 0.1564, 0.5522, 0.9361]], "relaxed_in": "r²SCAN", "starting_structure": "a measured one from the Crystallography Open Database"}, "ground_state": {"method": "r²SCAN", "program": "dft", "energy_above_hull_meV_per_atom": 0, "magnetic_order": "none"}, "notes_on_the_results": {"notes": ["By Löwdin's projections, O1's p orbital along the axis of Vzz holds 1.44 electrons, and the two across it 1.83 each on average; O2's p orbital along the axis of Vzz holds 1.43 electrons, and the two across it 1.82 each on average. These counts move charge from anions to cations, so they compare only between sites with like neighbours, and to about 0.03 electron. In our tests such counts followed large changes of a gradient, but not always those of about 10%."]}, "run_times": {"this_property": ["r²SCAN single point with electric field gradients (32 atoms, 90 k-points): 16 s on 16 vCPUs (AMD EPYC).", "r²SCAN single point (32 atoms, 90 k-points): 21 s on 16 vCPUs (AMD EPYC).", "Together these used 9.9 vCPU-minutes."]}}